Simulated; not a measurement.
{"formula": "FePtPaO6", "space_group": "P-31c", "property": "band gap", "method": {"name": "HSE06, without phonons or spin–orbit coupling, but for the values that name the coupling", "program": "dft", "known_error": "In our tests on 44 magnetic insulators of 3d metals, HSE06 missed the measured gap, mostly an edge of absorption, by 0.7 eV on average, and was usually too wide."}, "notes": ["Excitations within a partly filled d shell can absorb light far below this gap.", "That is with the moments along c, and is only an estimate, since a magnet's band edges may be other states in the two methods.", "The remaining notes are on the crystal's structure and ground state.", "Few compounds of Pa have been made, so a missing competing phase is likelier than usual.", "r²SCAN+U can choose the wrong magnetic order, or give one to a crystal that really has none."], "values": {"band_gap_eV": 2.83, "gap_type": "direct", "valence_top_at": "L", "conduction_bottom_at": "L", "least_direct_gap_eV": 2.83, "band_gap_with_spin_orbit_eV": 2.82, "sizes_of_the_largest_moments_within_atomic_spheres_μB": {"Fe": 4.08}}, "structure": {"cell": {"a": 5.271, "c": 8.957}, "sites": [["Fe", "2b", 0, 0, 0], ["Pt", "2c", "1/3", "2/3", 0.25], ["Pa", "2d", "2/3", "1/3", 0.25], ["O", "12i", 0.0227, 0.3382, 0.1238]], "relaxed_in": "r²SCAN+U (U = 2.5 eV on Fe)", "starting_structure": "a calculated one from the Alexandria database"}, "ground_state": {"method": "r²SCAN+U", "program": "dft", "energy_above_hull_meV_per_atom": 135, "band_gap_eV": 1.77, "band_gap_with_spin_orbit_eV": 1.76, "magnetic_order": "antiferromagnetic"}, "notes_on_the_results": {"notes": ["The gap with spin–orbit coupling is HSE06's, less the 0.01 eV that the coupling takes from the gap in r²SCAN+U on this structure."]}, "run_times": {"this_property": ["HSE06 single point with band energies (18 atoms, 48 k-points, bands at 2 k-points, spin-polarised): 4.2 min on 16 vCPUs (Intel Xeon)."]}}